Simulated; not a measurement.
{"formula": "LuN", "space_group": "Fm-3m", "property": "a U for most anions' p and metals' d shells, and the gap", "method": {"name": "ACBN0, starting from the crystal as relaxed in r²SCAN", "program": "Octopus 16.4; Quantum ESPRESSO 7.5", "run_in": "PBEsol+U by ACBN0", "as_run": ["Octopus calculated a U, less its J, for each shell below, from its own orbitals and occupations by ACBN0, self-consistently in PBEsol, without spin or spin–orbit coupling and with no atom moved."], "by_quantity": ["band gap: PBEsol with ACBN0's U's"], "in_general": "ACBN0 gives most anions' p shells and most metals' filled or filling d shells a U, from their Hartree–Fock energy, self-consistently in PBEsol without spin–orbit coupling. Its orbitals aren't orthogonalised, which can change gaps by 1 eV. A magnet starts from its ground state's order, and its orbitals' states aren't searched. On 67 crystals, four magnetic, our tests missed measured gaps by 0.5 eV on average, and by up to 2.4. Octopus calculates the U's and the bands, and Quantum ESPRESSO checks the gap with the same U's. Our own scripts read the gaps from them."}, "notes": ["Octopus calculated a U, less its J, for each shell below, from its own orbitals and occupations by ACBN0, self-consistently in PBEsol, without spin or spin–orbit coupling and with no atom moved.", "Hubbard U: N 2p 6.22 eV. No other shell gets one. A state counts towards a U by its share on that shell, so the U is smaller, often by half, where the shell's band mixes with another.", "The band edges were sought on the k-mesh, and at the ground state's own edges and nearest valleys.", "The 4f electrons of Lu are held in the core, so their levels are left out of the gap.", "The pseudopotential of Lu was made with PBE."], "structure": {"cell": {"a": 4.737}, "sites": [["Lu", "4a", 0, 0, 0], ["N", "4b", 0.5, 0.5, 0.5]], "relaxed_in": "r²SCAN", "starting_structure": "a measured one from the Crystallography Open Database"}, "values": {"band_gap_by_ACBN0_in_eV": 1.33, "mean_U_of_the_most_electronegative_anion's_p_shell_by_ACBN0_in_eV": 6.2}, "notes_on_the_results": {"notes": ["Band gap: those U's give 1.33 eV (Quantum ESPRESSO, which checks it, gives 1.36 eV). It is indirect, and the least direct one is 2.13 eV. In plain PBEsol, on the same structure, the gap is 0.06 eV."]}, "run_times": {"this_calculation": ["Octopus, PBEsol ACBN0 self-consistent DFT+U ground state with a second run without U (2 atoms, 4×4×4 k-mesh, 20×20×20 real-space grid): 46 s on 16 vCPUs (Intel Xeon)."]}}